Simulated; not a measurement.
{"formula": "AgMnUSe4", "space_group": "Imma", "property": "band gap", "method": {"name": "HSE06, without phonons or spin–orbit coupling", "program": "dft", "known_error": "In our tests HSE06 and r²SCAN disagreed on which magnets are half-metals, as on Co₂MnSi and Co₂FeSi, and we have no test of one spin's gap against measurement."}, "notes": ["HSE06 exaggerates a metal's splitting of the spins, and can make a half-metal of one that really has no such gap, or no moments.", "The calculation keeps the crystal's symmetry, so it could miss a gap that needs orbitals or charges to order, or atoms to pair.", "The remaining notes are on the crystal's structure and ground state.", "A partly filled 5f shell has several states in r²SCAN, and a calculation can end in one that is up to 0.1 eV per atom above the lowest, with another gap and another ranking of the magnetic orders.", "The ground state's moments on uranium are the spins alone, without the orbital moments that spin–orbit coupling brings. The real moments on uranium, and their order, may be quite different, or they may vanish.", "r²SCAN puts the filled 5f levels of uranium too high and the empty ones too low, which can close a gap, and then makes its magnetic order unreliable.", "Without a U, r²SCAN can turn an insulating sulfide or selenide with moments into a metal, as r²SCAN did GaV₄S₈ in our tests, though most such metals had no gap in HSE06 either.", "r²SCAN can give a metal moments that are too large, or that the real one lacks, and can choose the wrong order."], "structure": {"cell": {"a": 8.076, "b": 8.582, "c": 10.089}, "sites": [["Ag", "4e", 0, 0.25, 0.6851], ["Mn", "4c", 0.25, 0.25, 0.25], ["U", "4a", 0, 0, 0], ["Se", "8h", 0, 0.0473, 0.2701], ["Se", "8i", 0.2313, 0.25, 0.992]], "relaxed_in": "r²SCAN", "starting_structure": "a calculated one from the Alexandria database"}, "values": {"band_gap_eV": 0.0, "gap_of_one_spin_eV": 2.33}, "ground_state": {"method": "r²SCAN", "program": "dft", "energy_above_hull_meV_per_atom": 17, "band_gap_eV": 0.0, "band_gap_with_spin_orbit_eV": 0.0, "magnetic_order": "ferromagnetic"}, "notes_on_the_results": {"notes": ["It is a half-metal in HSE06: the minority spin has a gap of 2.33 eV, with the Fermi level about 0.5 eV above the gap's lower edge.", "In r²SCAN it is a half-metal too."]}, "run_times": {"this_property": ["HSE06 single point with band energies (14 atoms, 48 k-points, bands at 10 k-points, spin-polarised): 52 min on 16 vCPUs (Intel Xeon).", "HSE06 single point with band energies (14 atoms, 48 k-points, bands at 10 k-points, spin-polarised): 11 min on 32 vCPUs (Intel Xeon).", "PBEsol+U single point, 3 runs (14 atoms, 2×2×2 k-mesh, spin-polarised): 14 to 54 s each on 4 vCPUs (Intel Xeon), summing to 95 s.", "PBEsol+U search for the lowest filling of the orbitals (14 atoms, 2×2×2 k-mesh, spin-polarised, light settings): 3.2 min on 4 vCPUs (Intel Xeon).", "HSE06 single point with band energies, with its SCF unconverged, 4 runs (14 atoms, 48 k-points, bands at 10 k-points, spin-polarised): 3.4 to 5.3 min each on 32 vCPUs (Intel Xeon), summing to 17 min.", "Together these used 29 vCPU-hours."]}}